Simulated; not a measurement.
{"formula": "La7Ir5In6Ge3", "space_group": "P-6", "property": "relaxed structure and formation energy", "method": {"name": "r²SCAN", "program": "dft", "known_error": "On alloys and other crystals with few anions or none in our tests, it missed measured formation enthalpies by 0.05 eV per atom and volumes by 1.5% on average. Its competing phases and elements may have used any of our builds. Put on one zero, their energies agreed within 0.13 meV per atom in nine of ten, but about one magnetic run in fifty ended in another state."}, "notes": ["A learned potential took the relaxation's first steps, and DFT finished it. No distortion of lower symmetry was looked for, except any that an order of spins or orbitals brings, so the crystal may be unstable against one.", "The values with spin–orbit coupling rest on a further run, with no atom moved. All the others leave it out.", "The hull is built from a list of measured and predicted phases of these elements, in the same method. Most of those were relaxed by a learned potential and then loosely by DFT, which in a few left the potential's cell as it was.", "In our tests the cohesive energies of 22 transition metals missed by 0.4 eV per atom on average, and a compound carries its elements' errors in proportion.", "The states at the Fermi level are averaged over about 0.1 eV.", "A label such as La1 counts that element's sites, in the structure's order.", "The formation energy is relative to double hcp La, fcc Ir, tetragonal In and diamond Ge.", "Our list of phases has no other structure of this formula, so none was compared."], "values": {"formation_energy_eV_per_atom": -0.821, "energy_above_hull_meV_per_atom": 6, "cohesive_energy_eV_per_atom": 5.07, "band_gap_eV": 0.0, "states_at_fermi_level_per_eV_per_atom": 0.77, "unenhanced_sommerfeld_coefficient_mJ_per_K2_per_mol_of_atoms": 1.81, "density_g_per_cm3": 9.25, "volume_Å3_per_atom": 24.29, "magnetic_order": "none", "formation_energy_with_spin_orbit_eV_per_atom": -0.818, "band_gap_with_spin_orbit_eV": 0.0, "states_at_fermi_level_with_spin_orbit_per_eV_per_atom": 0.74, "dimensions_of_bonding": 3, "is_polar": false, "nearest_neighbours_Å": {"Ir–Ge": 2.51, "Ir–In": 2.78, "La–Ir": 3.02, "La–Ge": 3.15}, "neighbours": {"La1": "6 Ge at 3.24 Å, 6 Ir at 3.36 Å and 6 La (3 at 4.03 and 3 at 4.05 Å)", "La2": "3 Ir (2 at 3.07 and 1 at 3.25 Å), 2 Ge at 3.15 Å, 6 In (2 at 3.44, 2 at 3.52 and 2 at 3.57 Å) and 1 La at 3.90 Å", "La3": "3 Ir (2 at 3.02 and 1 at 3.17 Å), 2 Ge at 3.17 Å, 6 In (2 at 3.43, 2 at 3.55 and 2 at 3.56 Å) and 2 La at 3.90 and 4.03 Å", "Ir1 and Ir2": "6 In at 2.82 Å and 3 La at 3.17 to 3.25 Å", "Ir3": "2 Ge at 2.51 and 2.52 Å (114° apart), 1 In at 2.78 Å and 6 La (2 at 3.02, 2 at 3.07 and 2 at 3.36 Å)", "In1": "2 Ir at 2.82 Å, 1 Ge at 2.97 Å, 2 In at 3.18 Å and 6 La (2 at 3.52, 2 at 3.56 and 2 at 3.57 Å)", "In2": "3 Ir (1 at 2.78 and 2 at 2.82 Å), 2 In at 3.19 Å and 6 La (2 at 3.43, 2 at 3.44 and 2 at 3.55 Å)", "Ge": "2 Ir at 2.51 and 2.52 Å (126° apart), 1 In at 2.97 Å and 6 La (2 at 3.15, 2 at 3.17 and 2 at 3.24 Å)"}, "lowest_mixture_of_other_formulas": [{"formula": "LaIrIn", "space_group": "Pnma", "share_of_atoms": 0.429, "formation_energy_eV_per_atom": -0.775, "structure_is_from": "Alexandria"}, {"formula": "La3IrIn3Ge2", "space_group": "P-62m", "share_of_atoms": 0.429, "formation_energy_eV_per_atom": -0.84, "structure_is_from": "Alexandria"}, {"formula": "LaIrGe", "space_group": "P2_13", "share_of_atoms": 0.143, "formation_energy_eV_per_atom": -0.943, "structure_is_by_analogy": true}], "energy_above_that_mixture_meV_per_atom": 6}, "structure": {"cell": {"a": 11.73, "c": 4.281}, "sites": [["La", "1a", 0, 0, 0], ["La", "3j", 0.0721, 0.3754, 0], ["La", "3j", 0.3782, 0.2915, 0], ["Ir", "1c", "1/3", "2/3", 0], ["Ir", "1e", "2/3", "1/3", 0], ["Ir", "3k", 0.2508, 0.0832, 0.5], ["In", "3k", 0.1674, 0.6463, 0.5], ["In", "3k", 0.5185, 0.1687, 0.5], ["Ge", "3k", 0.0786, 0.8431, 0.5]], "relaxed_in": "r²SCAN", "before_relaxation": {"source": "a guess, made by putting other elements into another crystal's structure, and relaxing or resizing it with learned potentials", "space_group": "P-6", "cell": {"a": 11.665, "c": 4.304}, "sites": [["La", "1a", 0, 0, 0], ["La", "3j", 0.077, 0.3819, 0], ["La", "3j", 0.3818, 0.29, 0], ["Ir", "1c", "1/3", "2/3", 0], ["Ir", "1e", "2/3", "1/3", 0], ["Ir", "3k", 0.2504, 0.0844, 0.5], ["In", "3k", 0.167, 0.6465, 0.5], ["In", "3k", 0.5211, 0.1666, 0.5], ["Ge", "3k", 0.0795, 0.8436, 0.5]]}}, "notes_on_the_results": {"notes": ["The relaxed crystal is itself among the listed phases, one built by analogy with a form of Pr₇Ni₅In₆Ge₃.", "No lower state came from starting with parallel or opposed spins."]}, "run_times": {"relaxation_and_ground_state": ["The learned potential PET-MAD, first guess at the structure, which DFT may not use (21 atoms): 16 s on 4 vCPUs (Intel Xeon).", "r²SCAN single point, 2 runs (21 atoms): 34 s (72 k-points, light settings) and 72 s (24 k-points, spin-polarised) on 4 vCPUs.", "r²SCAN single point, 10 runs: from 14 s to 44 s (both of those: 21 atoms, 72 k-points, spin-polarised, light settings) on 16 vCPUs, summing to 4.6 min.", "r²SCAN relaxation (21 atoms, 144 k-points, 6 steps): 34 s on 16 vCPUs (AMD EPYC).", "r²SCAN single point with band energies (21 atoms, 144 k-points, bands at 78 k-points): 59 s on 16 vCPUs (AMD EPYC).", "r²SCAN single point with density of states (21 atoms, 63 k-points, 504-point k-mesh for the density of states): 21 s on 16 vCPUs (AMD EPYC).", "r²SCAN+SOC single point with density of states (21 atoms, 63 k-points, 504-point k-mesh for the density of states): 2.0 min on 16 vCPUs (AMD EPYC).", "Together these used 2.4 vCPU-hours."]}}